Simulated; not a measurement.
{"formula": "AuF2", "space_group": "Cmce", "property": "magnetic ground state among collinear orders", "method": {"name": "r²SCAN+rVV10", "program": "dft", "known_error": "On insulators without a U in our tests, it told rightly whether a magnet has a net moment or is an antiferromagnet in 124 of 135, missed measured ordered moments by 0.4 μB on average, and gave an order to 9 of 22 that really have none. Its competing phases and elements may have used any of our builds. Put on one zero, their energies agreed within 0.13 meV per atom in nine of ten, but about one magnetic run in fifty ended in another state."}, "notes": ["The moments are spins alone, and a site's is that within a sphere whose radius is about 0.4 of its atom's shortest bond.", "The values with spin–orbit coupling rest on a further run, with no atom moved and the spins started along c. All the others leave it out.", "Without a U, the gap in r²SCAN+rVV10 of a compound with moments on an open d shell can be several times too narrow.", "With spin–orbit coupling a gap in r²SCAN+rVV10 is usually too narrow, so it needn't be nearer the real one than the gap without."], "caution": "Some of these results are doubtful; see the notes after them.", "values": {"magnetic_order": "antiferromagnetic", "kind_of_order_is_decided_in_this_method": true, "net_moment_μB_per_formula_unit": 0.0, "site_moments_μB": {"Au": [0.45, -0.45]}, "with_spin_orbit": {"sizes_of_spin_moments_μB": {"Au": 0.41}}, "without_it_on_the_same_k_points": {"sizes_of_spin_moments_μB": {"Au": 0.45}}, "list_of_orders": [{"order": "the ground state's order (spins opposed in all of the Au–Au pairs at 3.89 Å and all at 3.93 Å)", "energy_meV_per_magnetic_atom": -68}, {"order": "spins opposed in half of the Au–Au pairs at 3.89 Å and all at 3.93 Å", "energy_meV_per_magnetic_atom": -68}, {"order": "spins opposed in none of the Au–Au pairs at 3.89 Å and all at 3.93 Å", "energy_meV_per_magnetic_atom": -67}, {"order": "spins opposed in half of the Au–Au pairs at 3.89 Å and half at 3.93 Å (0.2 to 0.4 μB on Au)", "energy_meV_per_magnetic_atom": -33}, {"order": "parallel spins (0.2 μB on Au)", "energy_meV_per_magnetic_atom": 0}]}, "structure": {"cell": {"a": 5.908, "b": 5.922, "c": 5.088}, "sites": [["Au", "4a", 0, 0, 0], ["F", "8e", 0.25, 0.1309, 0.25]], "relaxed_in": "r²SCAN+rVV10", "starting_structure": "a calculated one from the Alexandria database"}, "ground_state": {"method": "r²SCAN+rVV10", "program": "dft", "energy_above_hull_meV_per_atom": 71}, "notes_on_the_results": {"notes": ["By their coarse meshes of k-points, the list's energies can be several meV off.", "The crystal's relaxation began in space group Pbca with 12 atoms in the primitive cell, and ended within 0.03 Å of the higher symmetry of space group Cmce.", "Spins are opposed in all of the Au–Au pairs at 3.90 Å and in none at 4.18 Å. The spins form alternating (001) layers, 2.5 Å apart.", "This is the lowest state found from 22 collinear starts. The list's distances and energies, per Au, are from rougher runs with fewer k-points, on the structure relaxed from parallel spins. With the two compared states relaxed and with the full k-points, this state lies 77 meV per Au below parallel spins. The list leaves out further states, from −19.9 up. In the list, the states at −33 and 0 are metals."]}}